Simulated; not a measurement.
{"material": "amorphous Al₇₅Mg₂₅ oxynitride with 10% N", "family": "silicate glasses and oxynitrides", "design": {"base": "Al", "second": "Mg", "second_percent": 25, "third": null, "third_percent": 0, "fourth": null, "fourth_percent": 0, "nitrogen": 10}, "nominal_atomic_percent": {"Al": 32.47, "Mg": 10.82, "N": 5.67, "O": 51.03}, "method": "One cell of this glass, which learned potentials quenched from the melt and DFT then relaxed. One cell's values scatter about the glass's. Springs kept the hot anions from pairing. So fast a quench leaves more disorder than a real glass has, and the composition may really crystallise or unmix. VASP then calculated the cells in r²SCAN+rVV10 at one k-point, without spin. A cell counts as relaxed if no force is over 0.15 eV/Å. A learned potential proposes how the ions follow a strain or a field, and directions in which it slides are pinned. That can leave one cell's modulus a fifth too high. The moduli are Voigt's averages, an upper bound. Neighbours are counted within 1.32 times the cation's usual distance to its three nearest anions, and their means are over the cations. The mean bond length averages each kind of bond's median. The formation energy is from the elements' crystals and molecules, whose runs had their own cutoff and k-meshes, with no correction. The electrons' responses are plain r²SCAN's. The spectrum is of independent electrons on a finer mesh, with the empty bands raised by HSE06's shift. Tauc's line is fitted where α is 30,000 to 200,000 per cm, and no gap is given where it ends well below the cells' lowest transitions. The index is at 633 nm, from ε∞ in a finite field, with that spectrum's dispersion.", "check_against_measurements": {"summary": "Against measurements on dense films and bulk glasses of oxides and oxynitrides, this method's mean error, and its root-mean-square error in a change, were: density 1% low and 5% (45 cases); Young's modulus 18% low and 21% (29 cases); index 1% high and 3% (34 cases); dielectric constant κ 3% low and 37% (76 cases); Tauc gap 13% low and 23% (31 cases, and 1 with no value). Over amorphous materials of all sorts, they were 1% high and 2% for 50 bond lengths, and 1% high and 13% for 53 coordination numbers. No formation energy or thermal conductivity was compared.", "properties": {"density": {"bar": "met", "least_change_taken_as_resolved": "12%"}, "Young's modulus": {"bar": "missed, with an error in a change of 21% (23% among films), against a bar of 11% and 64% for predicting no change", "least_change_taken_as_resolved": "26%"}, "refractive index": {"bar": "missed, with an error in a change of 4.1% among films, against a bar of 3.5% and 19% for predicting no change", "least_change_taken_as_resolved": "7%"}, "dielectric constant κ": {"bar": "missed, with an error in a change of 37% (45% among films), against a bar of 15% and 90% for predicting no change", "least_change_taken_as_resolved": "45%"}, "Tauc gap": {"bar": "missed, with an error in a change of 23%, against a bar of 9% and 39% for predicting no change", "least_change_taken_as_resolved": "26%"}, "mean bond length": {"bar": "missed, with an error in a change of 2.7% among films, against a bar of 2% and 22% for predicting no change", "least_change_taken_as_resolved": "4%"}, "mean coordination number": {"bar": "missed, with an error in a change of 13% (15% among films), against a bar of 10% and 69% for predicting no change", "least_change_taken_as_resolved": "17%"}}}, "atoms_in_the_cell": {"Al": 31, "Mg": 10, "N": 5, "O": 49}, "density_g_per_cm3": 3.109, "youngs_modulus_gpa": 163.766, "mean_coordination": 4.463, "mean_bond_length_angstrom": 1.868, "formation_energy_ev_per_atom": -2.974, "bulk_modulus_gpa": 122.713, "shear_modulus_gpa": 64.093, "failures": [], "structure_from_the_learned_potential": {"cubic_cell_side_angstrom": 10.105, "positions_angstrom": {"Al": [[8.541, 4.87, 7.903], [9.141, 7.476, 7.137], [1.179, 9.159, 2.727], [3.773, 8.776, 8.788], [6.119, 4.259, 0.736], [8.607, 2.278, 9.972], [1.545, 6.919, 5.256], [5.964, 3.812, 6.784], [6.417, 9.955, 6.656], [7.082, 7.858, 4.813], [8.389, 6.521, 0.781], [8.143, 9.599, 2.052], [0.303, 1.469, 2.475], [8.397, 3.559, 2.571], [3.696, 2.009, 6.265], [2.045, 6.508, 7.701], [6.72, 4.645, 4.101], [9.734, 10.086, 9.196], [9.079, 9.815, 4.878], [6.382, 1.605, 1.724], [5.079, 6.578, 0.385], [2.6, 4.413, 3.969], [3.876, 9.527, 5.443], [2.972, 3.936, 0.899], [1.274, 1.9, 5.474], [9.857, 4.465, 5.287], [1.514, 6.814, 0.376], [3.258, 7.451, 2.926], [6.117, 6.968, 7.627], [2.38, 0.828, 0.16], [0.017, 4.616, 0.629]], "Mg": [[5.365, 9.233, 2.547], [7.19, 9.137, 9.624], [5.357, 1.546, 9.069], [1.529, 9.838, 7.176], [8.784, 1.894, 6.79], [6.363, 1.6, 4.41], [1.134, 3.025, 8.192], [4.63, 6.624, 5.24], [3.172, 1.616, 3.155], [3.863, 4.464, 8.351]], "N": [[4.432, 4.822, 0.196], [6.748, 2.619, 0.197], [9.654, 9.916, 3.12], [1.872, 0.594, 1.909], [6.008, 8.206, 6.287]], "O": [[6.572, 4.119, 2.449], [0.85, 7.606, 6.883], [2.965, 3.268, 5.254], [5.061, 0.773, 5.857], [5.333, 5.423, 7.203], [3.36, 9.116, 7.103], [9.3, 4.014, 9.277], [5.903, 3.459, 5.087], [7.768, 6.507, 8.062], [7.579, 3.535, 7.305], [4.717, 2.819, 7.583], [5.087, 1.227, 2.889], [8.731, 8.127, 5.48], [3.514, 5.908, 3.707], [9.962, 6.446, 9.982], [4.523, 7.626, 1.644], [4.28, 8.488, 4.077], [7.684, 0.667, 5.652], [2.976, 6.527, 6.232], [9.427, 5.621, 6.581], [8.918, 5.165, 1.802], [9.528, 1.632, 8.557], [0.699, 2.468, 3.866], [2.192, 1.684, 7.154], [9.686, 2.853, 1.388], [6.441, 6.278, 4.455], [8.901, 8.85, 8.304], [2.764, 0.74, 4.924], [8.884, 0.514, 0.547], [6.516, 10.044, 1.176], [5.293, 7.727, 9.06], [1.084, 5.337, 4.525], [1.969, 4.858, 8.194], [0.175, 0.469, 5.932], [0.16, 3.124, 6.332], [1.833, 7.788, 1.76], [8.451, 4.192, 4.255], [2.618, 7.367, 9.174], [3.945, 0.192, 9.673], [1.351, 9.904, 9.191], [7.11, 9.04, 3.524], [6.768, 5.902, 0.379], [1.667, 5.119, 0.952], [8.152, 8.156, 1.042], [3.041, 3.455, 2.554], [1.774, 8.204, 4.132], [7.726, 1.868, 2.878], [6.546, 0.294, 8.291], [2.393, 2.606, 9.936]]}}, "structure_relaxed_by_dft": {"cubic_cell_side_angstrom": 10.108, "positions_angstrom": {"Al": [[8.546, 4.874, 7.905], [9.15, 7.48, 7.136], [1.176, 9.162, 2.719], [3.772, 8.777, 8.79], [6.118, 4.263, 0.744], [8.602, 2.278, 9.971], [1.546, 6.917, 5.25], [5.964, 3.816, 6.788], [6.414, 9.959, 6.66], [7.086, 7.857, 4.814], [8.392, 6.516, 0.779], [8.148, 9.595, 2.064], [0.308, 1.468, 2.486], [8.403, 3.557, 2.58], [3.697, 2.011, 6.271], [2.043, 6.509, 7.696], [6.716, 4.646, 4.103], [9.745, 10.09, 9.199], [9.082, 9.82, 4.882], [6.385, 1.598, 1.726], [5.081, 6.582, 0.379], [2.61, 4.418, 3.973], [3.873, 9.534, 5.445], [2.972, 3.939, 0.905], [1.277, 1.91, 5.477], [9.861, 4.465, 5.288], [1.515, 6.814, 0.37], [3.256, 7.455, 2.925], [6.116, 6.974, 7.626], [2.385, 0.83, 0.164], [0.017, 4.612, 0.629]], "Mg": [[5.364, 9.233, 2.543], [7.227, 9.162, 9.64], [5.358, 1.544, 9.077], [1.531, 9.847, 7.173], [8.789, 1.892, 6.792], [6.359, 1.6, 4.409], [1.14, 3.025, 8.193], [4.629, 6.646, 5.241], [3.174, 1.614, 3.164], [3.864, 4.461, 8.366]], "N": [[4.434, 4.824, 0.206], [6.743, 2.621, 0.201], [9.658, 9.921, 3.126], [1.872, 0.595, 1.911], [6.007, 8.21, 6.282]], "O": [[6.578, 4.124, 2.451], [0.854, 7.613, 6.877], [2.961, 3.263, 5.252], [5.06, 0.777, 5.855], [5.332, 5.425, 7.211], [3.361, 9.122, 7.105], [9.289, 4.013, 9.284], [5.905, 3.457, 5.091], [7.77, 6.512, 8.046], [7.585, 3.538, 7.303], [4.721, 2.818, 7.584], [5.084, 1.224, 2.887], [8.732, 8.132, 5.481], [3.519, 5.911, 3.709], [9.965, 6.438, 9.981], [4.521, 7.627, 1.641], [4.272, 8.501, 4.073], [7.682, 0.666, 5.651], [2.976, 6.525, 6.226], [9.447, 5.624, 6.586], [8.918, 5.159, 1.801], [9.535, 1.635, 8.562], [0.683, 2.476, 3.874], [2.192, 1.687, 7.159], [9.687, 2.843, 1.384], [6.44, 6.28, 4.46], [8.914, 8.851, 8.306], [2.756, 0.739, 4.93], [8.867, 0.505, 0.532], [6.52, 10.039, 1.183], [5.279, 7.72, 9.054], [1.088, 5.331, 4.521], [1.972, 4.859, 8.2], [0.167, 0.481, 5.938], [0.162, 3.128, 6.34], [1.839, 7.797, 1.747], [8.451, 4.202, 4.26], [2.614, 7.371, 9.168], [3.949, 0.188, 9.68], [1.357, 9.918, 9.192], [7.106, 9.038, 3.526], [6.769, 5.906, 0.38], [1.665, 5.121, 0.955], [8.179, 8.154, 1.052], [3.036, 3.453, 2.56], [1.771, 8.191, 4.117], [7.724, 1.87, 2.883], [6.55, 0.293, 8.297], [2.405, 2.609, 9.94]]}}, "run_times": ["melt and quench on the learned potential PET-MAD-S 1.6 (with VASP's single points, to correct its pressure), 6 runs (95 to 99 atoms): 6,005 to 6,644 s each on 4 vCPUs (AMD EPYC).", "r²SCAN+rVV10 relaxation in VASP, 6 runs (95 to 99 atoms): 159 to 301 s each on 16 vCPUs (AMD EPYC, Intel Xeon).", "r²SCAN response to a field in VASP, 4 runs (95 to 99 atoms): 329 to 717 s each on 16 vCPUs (AMD EPYC, Intel Xeon).", "r²SCAN+rVV10 force constants in VASP, 4 runs (95 to 99 atoms): 362 to 778 s each on 16 vCPUs (AMD EPYC).", "r²SCAN+rVV10 elastic constants in VASP, 6 runs (95 to 99 atoms): 520 to 1,151 s each on 16 vCPUs (AMD EPYC, Intel Xeon).", "HSE06 levels in VASP, 4 runs (95 to 99 atoms): 70 to 164 s each on 16 vCPUs (AMD EPYC, Intel Xeon).", "r²SCAN optical spectrum in VASP, 4 runs (95 to 99 atoms): 358 to 478 s each on 16 vCPUs (AMD EPYC, Intel Xeon)."]}